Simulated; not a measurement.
{"material": "amorphous SiO₂/largely crystalline HfO₂ with an oxide layer of 75% Po and 25% Lu", "family": "dipole layers between amorphous silica and largely crystalline hafnia", "design": {"dopant": "Lu", "codopant": "Po", "share": 75}, "added_cations_1e14_per_cm2": {"Lu": 1.81, "Po": 5.44}, "method": "Learned potentials made this structure. NEP89 quenched the two films, and PET-MAD relaxed them, and then, with every mass set to 25 u, melted the middle of the stack at 5000 K, held it at 3200 K for 4.5 ps, cooled it to 1400 K in 9 ps and then to 100 K, and relaxed it. r²SCAN at 500 eV (PAW, Γ point, dipole correction) then relaxed it for up to 12 steps, towards 0.12 eV/Å. Atoms tagged 0 stayed where the potentials put them, and those tagged 2 moved as one body. The undoped stacks' and crystalline oxides' values were calculated beforehand in the DFT code, with the same PAW files. A threshold shift is the vacuum step of a blank, which is the same stack with a layer of HfO₂, less this stack's.", "check_against_measurements": "This method missed its check: for six elements, differences between mean shifts were 0.32 V off, where 0.25 was allowed and predicting no change gives 0.44. That supports a large change's direction, and not its size. The other quantities are unchecked. No measured shift was compared for Lu. No measured shift was compared for Po.", "limits": "There is no silicon channel, gate metal or fixed charge, and the layer was put at the interface by hand. The potentials have no explicit long-range electrostatics. PET-MAD's energies favour large dipoles more than r²SCAN's do, so it probably exaggerates differences between layers. The slab's free faces can set its gap. The melt's height is fixed by an assumed volume for each oxide, which the added thickness mostly repeats.", "note": "This is one small glass. Its step scatters from glass to glass by 0.6 to 1.2 V, depending on the layer, so only the mean of many is a prediction. A state's shares are as the DFT code divides it among the atoms, and another division would give other shares.", "zero_of_the_shifts": "The blank only adds HfO₂ to HfO₂, which should shift nothing, yet its vacuum step lies 0.26 ± 0.05 V from that of the stack with no layer, for an unknown cause. So the zero of these shifts is unsure by about that much, and those from the blank were mostly more negative than the measured ones.", "threshold_shift_of_all_cells_V": {"mean": -0.796, "standard_error": 0.071, "cells": 125, "mean_from_the_stack_with_no_layer": -0.527}, "r2SCAN": {"vacuum_step_hafnia_less_silica_eV": -0.394, "slab_gap_eV": 3.168, "highest_filled_state_shares": {"Si": 0.0, "O": 0.95, "Hf": 0.05, "Po": 0.0, "Lu": 0.0}, "lowest_empty_state_shares": {"Si": 0.0, "O": 0.46, "Hf": 0.04, "Po": 0.49, "Lu": 0.01}, "threshold_shift_V": -1.085, "largest_force_left_eV_per_angstrom": 0.13, "dopants": {"Lu": {"effective_coordination_number": 5.24, "oxygen_bond_angstrom": 2.2, "share_of_its_oxygens_on_Si": 0.45, "share_of_its_oxygens_on_Hf": 0.36}, "Po": {"effective_coordination_number": 4.05, "oxygen_bond_angstrom": 2.105, "share_of_its_oxygens_on_Si": 0.32, "share_of_its_oxygens_on_Hf": 0.55}}, "Si_O_Si_bridges": 42, "oxygens_on_one_Si": 12, "O_O_bonds": 0}, "structure_from_the_learned_potentials": {"cell_angstrom": [10.5, 10.5, 29.0], "elements": "Si O Si O O O O O O Si O O Si O O O Si O O O Si O O O Si O O O O O Si O Si Si Si Si Si Si O O O O O Si Si O O O Si O O Si O Si Si O O Si O Si O O O O Si O O O O O Si O O Hf O O O O O O O O Hf Hf O Hf O O Hf O O O O O O O O O Hf Hf Hf Hf Hf Hf Hf O Hf O O O O O Hf Hf Hf Hf O O O Hf O O O Hf O O O Hf O O O O O Hf Hf O O O O Hf O Hf O O Po O O Po O O Po Lu O O O O Po O O O O Po Po O Lu O O", "tags": "00101001100001000111111100000101000011100011011011010110011001000110111021122122111211212121211222121211122111121121221122221122221212211212122111111111111111111111111", "positions_angstrom": [[4.132, 8.754, 5.709], [2.688, 8.373, 5.008], [10.32, 8.518, 12.389], [7.721, 10.191, 6.071], [4.923, 8.877, 11.629], [3.812, 10.216, 6.317], [1.936, 1.716, 5.828], [4.114, 2.718, 10.039], [2.516, 9.147, 12.221], [5.612, 3.394, 6.421], [0.353, 2.418, 7.918], [10.269, 0.332, 6.424], [8.254, 7.881, 8.245], [9.36, 2.964, 10.098], [8.756, 3.938, 7.68], [3.432, 5.638, 8.128], [9.342, 2.672, 8.511], [2.335, 0.68, 10.486], [4.868, 0.26, 9.797], [7.571, 2.064, 16.283], [3.563, 8.042, 11.655], [5.636, 4.901, 10.187], [0.921, 4.253, 12.478], [1.313, 6.01, 9.49], [0.407, 1.832, 6.379], [3.043, 1.366, 8.097], [9.001, 9.326, 8.228], [4.945, 4.82, 5.998], [0.233, 7.231, 5.329], [6.599, 6.896, 11.62], [9.237, 6.753, 5.768], [3.226, 7.626, 10.055], [8.638, 3.799, 6.053], [2.546, 6.866, 8.753], [3.883, 5.871, 6.573], [1.753, 7.31, 5.855], [4.794, 5.953, 13.816], [8.078, 2.959, 11.146], [6.776, 2.565, 10.262], [9.83, 2.774, 5.552], [2.514, 5.866, 5.677], [5.71, 3.415, 8.026], [0.223, 9.725, 11.392], [8.608, 3.364, 16.326], [7.04, 8.724, 5.852], [7.865, 4.543, 11.574], [3.902, 5.083, 14.872], [8.46, 1.379, 8.033], [5.521, 3.392, 9.615], [0.182, 8.842, 13.94], [4.424, 7.41, 6.598], [7.63, 7.999, 11.07], [5.634, 8.903, 5.047], [6.402, 5.307, 11.554], [1.644, 10.482, 11.788], [9.16, 6.843, 7.39], [8.917, 5.226, 5.34], [3.566, 1.238, 9.623], [8.219, 7.286, 9.725], [3.354, 1.25, 6.529], [6.888, 8.104, 7.373], [8.765, 8.126, 12.193], [7.098, 3.296, 5.756], [4.581, 2.198, 6.017], [8.854, 0.055, 7.183], [5.94, 0.748, 12.206], [8.435, 2.057, 12.401], [1.863, 7.658, 7.474], [7.097, 9.446, 10.596], [3.795, 6.856, 12.776], [5.697, 10.153, 11.059], [8.114, 7.74, 5.105], [9.096, 1.59, 23.938], [1.471, 5.313, 18.637], [7.927, 5.12, 20.305], [6.287, 1.588, 23.988], [9.097, 5.092, 23.936], [2.473, 3.502, 18.263], [1.357, 3.339, 22.177], [3.852, 8.588, 23.939], [7.923, 8.557, 20.202], [1.35, 8.405, 16.413], [1.367, 8.585, 18.622], [10.391, 10.337, 23.565], [5.185, 8.773, 19.901], [3.926, 3.366, 19.784], [3.847, 1.595, 23.934], [5.18, 5.09, 20.117], [7.724, 1.589, 22.465], [2.788, 1.628, 20.385], [3.888, 6.838, 21.979], [2.666, 8.676, 20.316], [9.103, 8.59, 23.939], [5.117, 1.629, 19.522], [5.616, 10.359, 14.794], [3.844, 5.092, 23.94], [6.286, 5.088, 23.99], [3.882, 3.346, 21.979], [6.587, 5.094, 18.634], [5.141, 6.839, 23.565], [6.34, 1.607, 17.898], [2.476, 5.09, 22.463], [9.072, 3.232, 19.836], [6.727, 8.578, 18.444], [4.179, 6.948, 19.85], [6.607, 3.339, 22.176], [10.394, 6.839, 23.561], [10.491, 0.942, 15.667], [7.546, 8.638, 16.558], [8.101, 1.534, 20.497], [10.381, 4.882, 19.805], [9.133, 3.338, 21.982], [9.302, 6.813, 19.816], [3.418, 3.822, 16.361], [7.724, 5.089, 22.465], [3.894, 10.442, 19.8], [9.136, 10.338, 21.981], [1.038, 5.09, 23.986], [9.706, 6.726, 15.368], [9.153, 10.37, 19.836], [1.037, 1.588, 23.992], [6.293, 8.59, 23.991], [6.61, 10.338, 22.173], [5.137, 3.339, 23.563], [5.487, 6.861, 18.218], [5.958, 6.726, 14.593], [6.612, 6.84, 22.178], [5.144, 10.337, 23.563], [1.36, 10.34, 22.177], [3.887, 10.336, 21.982], [10.343, 10.126, 17.993], [9.137, 6.84, 21.979], [9.71, 3.099, 17.596], [2.48, 8.59, 22.465], [2.473, 1.59, 22.466], [10.402, 1.614, 19.584], [2.668, 5.105, 20.312], [1.363, 6.841, 22.171], [10.421, 8.658, 20.061], [10.387, 3.338, 23.565], [8.366, 10.389, 14.085], [7.729, 8.589, 22.466], [1.044, 8.588, 23.988], [7.681, 4.683, 16.683], [1.195, 6.808, 15.177], [9.405, 3.477, 14.954], [1.726, 5.254, 16.542], [9.532, 9.588, 15.641], [4.622, 1.886, 16.487], [1.421, 1.042, 12.93], [6.978, 1.323, 13.907], [7.649, 6.665, 15.834], [2.581, 10.298, 18.208], [2.136, 2.622, 15.506], [4.982, 3.891, 17.864], [7.574, 0.06, 18.496], [4.056, 10.494, 16.025], [7.35, 3.152, 18.76], [2.717, 6.952, 18.478], [0.658, 7.113, 12.132], [5.516, 4.847, 12.814], [0.79, 1.512, 17.622], [0.14, 5.426, 11.092], [0.184, 6.889, 18.324], [0.618, 2.611, 14.01], [7.935, 6.762, 18.313], [5.216, 10.116, 17.676]]}, "structure_after_r2SCAN": {"cell_angstrom": [10.5, 10.5, 29.0], "elements": "Si O Si O O O O O O Si O O Si O O O Si O O O Si O O O Si O O O O O Si O Si Si Si Si Si Si O O O O O Si Si O O O Si O O Si O Si Si O O Si O Si O O O O Si O O O O O Si O O Hf O O O O O O O O Hf Hf O Hf O O Hf O O O O O O O O O Hf Hf Hf Hf Hf Hf Hf O Hf O O O O O Hf Hf Hf Hf O O O Hf O O O Hf O O O Hf O O O O O Hf Hf O O O O Hf O Hf O O Po O O Po O O Po Lu O O O O Po O O O O Po Po O Lu O O", "tags": "00101001100001000111111100000101000011100011011011010110011001000110111021122122111211212121211222121211122111121121221122221122221212211212122111111111111111111111111", "positions_angstrom": [[4.132, 8.754, 5.709], [2.688, 8.373, 5.008], [10.053, 8.758, 12.222], [7.721, 10.191, 6.071], [4.761, 8.978, 11.73], [3.812, 10.216, 6.317], [1.936, 1.716, 5.828], [4.108, 2.721, 10.053], [2.299, 9.287, 12.081], [5.612, 3.394, 6.421], [0.353, 2.418, 7.918], [10.269, 0.332, 6.424], [8.254, 7.881, 8.245], [9.337, 3.056, 10.078], [8.756, 3.938, 7.68], [3.432, 5.638, 8.128], [9.342, 2.672, 8.511], [2.169, 0.905, 10.49], [4.63, 0.183, 9.726], [6.902, 2.482, 15.99], [3.375, 8.19, 11.55], [5.535, 4.926, 10.167], [0.522, 4.435, 12.333], [1.376, 5.998, 9.545], [0.407, 1.832, 6.379], [3.043, 1.366, 8.097], [9.001, 9.326, 8.228], [4.945, 4.82, 5.998], [0.233, 7.231, 5.329], [6.442, 6.953, 11.557], [9.237, 6.753, 5.768], [3.184, 7.791, 9.942], [8.638, 3.799, 6.053], [2.546, 6.866, 8.753], [3.883, 5.871, 6.573], [1.753, 7.31, 5.855], [4.401, 6.085, 13.644], [8.062, 3.065, 11.137], [6.781, 2.64, 10.244], [9.83, 2.774, 5.552], [2.514, 5.866, 5.677], [5.71, 3.415, 8.026], [0.021, 9.951, 11.23], [7.939, 3.801, 16.037], [7.04, 8.724, 5.852], [7.742, 4.64, 11.56], [3.405, 5.225, 14.584], [8.46, 1.379, 8.033], [5.494, 3.411, 9.606], [-0.119, 9.128, 13.749], [4.424, 7.41, 6.598], [7.43, 8.059, 10.966], [5.634, 8.903, 5.047], [6.258, 5.364, 11.543], [1.435, 10.66, 11.738], [9.16, 6.843, 7.39], [8.917, 5.226, 5.34], [3.457, 1.293, 9.633], [8.182, 7.292, 9.729], [3.354, 1.25, 6.529], [6.888, 8.104, 7.373], [8.482, 8.421, 12.1], [7.098, 3.296, 5.756], [4.581, 2.198, 6.017], [8.854, 0.055, 7.183], [5.869, 0.865, 11.936], [8.453, 2.228, 12.423], [1.863, 7.658, 7.474], [6.814, 9.397, 10.336], [3.455, 6.895, 12.53], [5.518, 10.16, 10.963], [8.114, 7.74, 5.105], [8.301, 2.085, 23.613], [0.694, 5.762, 18.323], [7.149, 5.603, 19.974], [5.492, 2.083, 23.663], [8.302, 5.587, 23.61], [1.601, 3.854, 18.006], [0.562, 3.834, 21.851], [3.057, 9.084, 23.614], [7.148, 9.011, 19.858], [0.826, 8.845, 16.184], [0.624, 9.048, 18.342], [9.596, 10.832, 23.239], [4.43, 9.287, 19.564], [3.124, 3.845, 19.503], [3.052, 2.09, 23.609], [4.426, 5.598, 19.846], [6.929, 2.084, 22.14], [2.011, 2.113, 20.066], [3.093, 7.333, 21.654], [1.912, 9.19, 19.988], [8.308, 9.086, 23.613], [4.336, 2.108, 19.164], [4.823, 10.974, 14.418], [3.049, 5.587, 23.614], [5.491, 5.583, 23.664], [3.087, 3.841, 21.654], [5.788, 5.578, 18.341], [4.346, 7.334, 23.24], [5.662, 2.016, 17.63], [1.68, 5.585, 22.138], [8.289, 3.702, 19.518], [5.975, 9.04, 18.126], [3.426, 7.444, 19.551], [5.812, 3.834, 21.85], [9.599, 7.334, 23.235], [9.684, 1.357, 15.432], [7.061, 9.123, 16.303], [7.298, 2.013, 20.148], [9.6, 5.367, 19.493], [8.338, 3.833, 21.656], [8.536, 7.282, 19.505], [2.685, 4.2, 16.121], [6.929, 5.584, 22.139], [3.124, 10.943, 19.511], [8.341, 10.833, 21.656], [0.242, 5.585, 23.661], [9.184, 7.143, 15.112], [8.415, 10.842, 19.538], [0.242, 2.083, 23.667], [5.498, 9.086, 23.665], [5.815, 10.833, 21.847], [4.341, 3.834, 23.237], [4.724, 7.364, 17.921], [5.393, 7.025, 14.458], [5.817, 7.336, 21.853], [4.349, 10.832, 23.238], [0.565, 10.835, 21.851], [3.092, 10.831, 21.656], [9.581, 10.516, 17.677], [8.342, 7.336, 21.653], [8.99, 3.594, 17.341], [1.684, 9.085, 22.14], [1.678, 2.085, 22.14], [9.636, 2.057, 19.292], [1.888, 5.555, 19.981], [0.568, 7.336, 21.845], [9.666, 9.114, 19.788], [9.592, 3.833, 23.24], [7.678, 10.508, 13.983], [6.933, 9.084, 22.141], [0.248, 9.083, 23.662], [6.976, 5.092, 16.366], [0.655, 7.287, 14.922], [8.804, 3.905, 14.708], [1.11, 5.671, 16.253], [8.966, 9.91, 15.531], [3.948, 2.39, 16.247], [1.184, 1.181, 12.921], [6.496, 1.56, 13.745], [7.139, 7.066, 15.617], [1.812, 10.847, 17.883], [1.423, 2.821, 15.404], [4.08, 4.487, 17.622], [6.848, 0.5, 18.183], [3.289, 11.08, 15.698], [6.546, 3.642, 18.432], [1.947, 7.4, 18.216], [0.316, 7.316, 11.945], [5.33, 4.976, 12.799], [0.109, 2.01, 17.361], [-0.079, 5.611, 10.903], [-0.574, 7.369, 18.002], [-0.086, 2.743, 13.747], [7.173, 7.199, 17.966], [4.496, 10.552, 17.259]]}, "run_times": ["melt and quench of 2 cells with the learned potential PET-MAD, 64 runs (167 atoms): 2,198 to 5,566 s each on 4 vCPUs (AMD EPYC, Intel Xeon).", "r²SCAN relaxation, 126 runs (167 atoms): 464 to 2,508 s each on 16 vCPUs (AMD EPYC, Intel Xeon).", "HSE06 single point, 4 runs (167 atoms): 649 to 1,400 s each on 16 vCPUs (AMD EPYC, Intel Xeon)."]}